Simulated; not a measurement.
{"formula": "La3Al2VO9", "space_group": "C2/m", "property": "lattice thermal conductivity", "of": {"temperature_K": 300}, "method": {"name": "harmonic phonons by finite displacements in r²SCAN+U", "program": "Our DFT code for the forces and phonopy 4.13 for the interpolation, with our own scripts for the force constants and sums", "known_error": "In our tests of r²SCAN, 11 of 136 crystals with a measured structure had an imaginary mode, and in 7 crystals whose lowest mode was at 20i to 73i cm⁻¹, VASP's lay within 9 cm⁻¹ of it."}, "notes": ["Wavevectors q are in the reciprocal axes of the conventional cell.", "The remaining notes are on the crystal's structure and ground state.", "In our tests on oxides, the gap in r²SCAN with a U missed measured ones by 0.5 eV on average, and was about as often too wide as too narrow.", "r²SCAN+U can choose the wrong magnetic order, or give one to a crystal that really has none.", "With a U, an order of the d orbitals can distort a crystal far more than it really does."], "caution": "Some of these results are doubtful; see the notes after them.", "values": {"conductivity_W_per_m_K": null}, "structure": {"cell": {"a": 9.41, "b": 5.389, "c": 6.648, "beta": 90.85}, "sites": [["La", "2a", 0, 0, 0], ["La", "4i", 0.3326, 0, 0.6675], ["Al", "4i", 0.3343, 0, 0.1617], ["V", "2c", 0, 0, 0.5], ["O", "2b", 0, 0.5, 0], ["O", "4e", 0.25, 0.25, 0], ["O", "4i", 0.1765, 0, 0.3308], ["O", "8j", 0.0805, 0.2552, 0.6753]], "relaxed_in": "r²SCAN+U (U = 1 eV on V)", "starting_structure": "a calculated one from the Alexandria database"}, "ground_state": {"method": "r²SCAN+U", "program": "our DFT code", "energy_above_hull_meV_per_atom": 24, "magnetic_order": "antiferromagnetic"}, "notes_on_the_results": {"notes": ["No conductivity was calculated, since the Boltzmann equation needs every phonon to be real.", "There are imaginary modes at 3 of the 6 wavevectors that were calculated. The lowest calculated mode is 157i cm⁻¹ at q = (0, 0, 1/2). It has 100% of its kinetic energy on O. O moves furthest. So the crystal would distort at 0 K, unless zero-point motion prevents it. Heat can make such a structure stable, which harmonic phonons can't show.", "Its d or f orbitals are ordered, and how its modes split depends on which of their states the search found.", "The remaining notes are on the crystal's structure and ground state.", "The crystal's relaxation began in space group P-3m1 with 15 atoms in the primitive cell, and didn't keep that symmetry."]}, "run_times": {"this_property": ["Our DFT code, r²SCAN+U single point, 131 runs (spin-polarised): from 24 s (30 atoms, 72 k-points) to 2.1 min (60 atoms, 36 k-points) on 16 vCPUs (AMD EPYC), summing to 2.9 h.", "Our DFT code, PBEsol+U single point, 2 runs (30 atoms, 36 k-points, spin-polarised): 21 to 23 s each on 4 vCPUs (AMD EPYC).", "Our DFT code, PBEsol+U single point (30 atoms, 135 k-points, spin-polarised): 23 s on 16 vCPUs (AMD EPYC).", "Our DFT code, PBEsol+U search for the lowest filling of the orbitals (30 atoms, 12 k-points, spin-polarised, light settings): 2.5 min on 4 vCPUs (AMD EPYC).", "Our DFT code, PBEsol+U relaxation (30 atoms, 36 k-points, spin-polarised, 10 steps): 27 s on 16 vCPUs (AMD EPYC).", "Our DFT code, PBEsol+U single point with band energies, 3 runs (30 atoms, 135 k-points, spin-polarised): from 18 s (bands at 11 k-points) to 35 s (bands at 78 k-points) on 16 vCPUs (AMD EPYC), summing to 74 s.", "Our DFT code, PBEsol+U DFPT permittivity and Born charges with their ground state (30 atoms, 72 k-points, further k-points of its own for the field's response, spin-polarised): 3.2 min on 16 vCPUs (AMD EPYC).", "phonopy, phonon spectrum and thermal properties from given force constants (15 atoms): 8 s on 4 vCPUs (AMD EPYC).", "phonopy, phonon density of states from given force constants (15 atoms): 4 s on 4 vCPUs (AMD EPYC).", "Together these used 47 vCPU-hours."]}}